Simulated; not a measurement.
{"formula": "Co2As2O5", "space_group": "P-1", "property": "magnetic ground state among collinear orders", "method": {"name": "r²SCAN+U (U = 2.3 eV on Co)", "program": "dft", "known_error": "On oxides and halides with a U in our tests, it told rightly whether a magnet has a net moment or is an antiferromagnet in 158 of 184, missed measured ordered moments by 0.3 μB on average, and gave an order to 10 of 11 that really have none. Its competing phases and elements may have used one too. Put on one zero, their energies agreed within 0.13 meV per atom in nine of ten, but about one magnetic run in fifty ended in another state."}, "notes": ["The moments are spins alone, and a site's is that within a sphere whose radius is about 0.4 of its atom's shortest bond.", "A label such as Co1 counts that element's sites, in the structure's order.", "In our tests on oxides, the gap in r²SCAN with a U missed measured ones by 0.5 eV on average, and was about as often too wide as too narrow."], "caution": "Some of these results are doubtful; see the notes after them.", "structure": {"cell": {"a": 6.265, "b": 9.307, "c": 9.311, "alpha": 65.97, "beta": 78.62, "gamma": 81.98}, "sites": [["Co", "2i", 0.1023, 0.1567, 0.4135], ["Co", "2i", 0.1755, 0.5428, 0.734], ["Co", "2i", 0.3584, 0.3681, 0.0579], ["Co", "2i", 0.4021, 0.8458, 0.6089], ["As", "2i", 0.1131, 0.7476, 0.9642], ["As", "2i", 0.2373, 0.1696, 0.7208], ["As", "2i", 0.2732, 0.9874, 0.2251], ["As", "2i", 0.2851, 0.4908, 0.3906], ["O", "2i", 0.0887, 0.3873, 0.3678], ["O", "2i", 0.1161, 0.7574, 0.7667], ["O", "2i", 0.1267, 0.358, 0.9433], ["O", "2i", 0.1901, 0.9067, 0.4366], ["O", "2i", 0.2749, 0.3781, 0.6086], ["O", "2i", 0.3218, 0.5941, 0.0252], ["O", "2i", 0.3225, 0.0916, 0.571], ["O", "2i", 0.3749, 0.156, 0.2351], ["O", "2i", 0.4778, 0.6106, 0.6671], ["O", "2i", 0.4827, 0.1259, 0.8047]], "relaxed_in": "r²SCAN+U (U = 2.3 eV on Co)", "starting_structure": "a calculated one from the Materials Project"}, "values": {"magnetic_order": "ferrimagnetic", "kind_of_order_is_decided_in_this_method": false, "net_moment_μB_per_formula_unit": 3.0, "magnetisation_T": 0.29, "site_moments_μB": {"Co1": 2.57, "Co2": 2.54, "Co3": -2.54, "Co4": 2.6, "O1": 0.08, "O2": 0.08, "O4": 0.09, "O6": -0.08, "O7": 0.09, "O9": 0.08}, "list_of_orders": [{"order": "spins opposed in none of the Co3–Co3 pairs at 2.94 Å, none of the Co2–Co4 pairs at 3.02 Å, half of the Co1–Co2 pairs at 3.03 Å, all of the Co2–Co3 pairs at 3.15 Å and none of the Co2–Co2 pairs at 5.58 Å", "energy_meV_per_magnetic_atom": -3.6}, {"order": "spins opposed in none of the Co3–Co3 pairs at 2.94 Å, all of the Co2–Co4 pairs at 3.02 Å, none of the Co1–Co2 pairs at 3.03 Å, all of the Co2–Co3 pairs at 3.15 Å and none of the Co2–Co2 pairs at 5.58 Å", "energy_meV_per_magnetic_atom": -3.6}, {"order": "spins opposed in none of the Co3–Co3 pairs at 2.94 Å, none of the Co2–Co4 pairs at 3.02 Å, none of the Co1–Co2 pairs at 3.03 Å, all of the Co2–Co3 pairs at 3.15 Å and all of the Co2–Co2 pairs at 5.58 Å", "energy_meV_per_magnetic_atom": -3.5}, {"order": "the ground state's order (spins opposed in none of the Co3–Co3 pairs at 2.94 Å, none of the Co2–Co4 pairs at 3.02 Å, none of the Co1–Co2 pairs at 3.03 Å, all of the Co2–Co3 pairs at 3.15 Å and none of the Co2–Co2 pairs at 5.58 Å)", "energy_meV_per_magnetic_atom": -3.1}, {"order": "spins opposed in all of the Co3–Co3 pairs at 2.94 Å, none of the Co2–Co4 pairs at 3.02 Å, none of the Co1–Co2 pairs at 3.03 Å, all of the Co2–Co3 pairs at 3.15 Å and all of the Co2–Co2 pairs at 5.58 Å", "energy_meV_per_magnetic_atom": -2.5}, {"order": "parallel spins", "energy_meV_per_magnetic_atom": 0}]}, "ground_state": {"method": "r²SCAN+U", "program": "dft", "energy_above_hull_meV_per_atom": 0}, "notes_on_the_results": {"notes": ["By their coarse meshes of k-points, the list's energies can be several meV off.", "The magnetic order is undecided, since the lowest states are too close to rank with confidence. One of them has opposed spins and no net moment, and the values are for another. Spins are parallel out to 3.07 Å, and opposed in all of the Co2–Co3 pairs at 3.15 Å and in none of the Co1–Co4 pairs at 3.21 Å.", "No state is clearly lower than this one, of those found from 51 collinear starts. The list's distances and energies, per Co, are from rougher runs with fewer k-points, on the structure relaxed from parallel spins. With the full k-points, and relaxed only where that promised a gain, this state lies 3.1 meV per Co below parallel spins. Relaxing this order promised next to no gain, so its structure is the one to which the parallel start relaxed. The gap depends on the order: in r²SCAN+U and on the same k-points, another state, with opposed spins and no net moment, has a gap that is 0.12 eV wider. The list leaves out further states, from −3.4 up.", "The electrons with a U may settle in several states, and this is the lowest that a search found in this cell."]}}